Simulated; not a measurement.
{"formula": "Ca3Pt2Zn3", "space_group": "Pnma", "property": "orbital make-up of the electronic states", "method": {"name": "r²SCAN, with Löwdin's projections of the states", "program": "our DFT code", "known_error": "In our tests on 61 crystals, our DFT code and VASP agreed within 0.05 eV on a centre and 1 point on a share nine times in ten, but another choice of orbitals often changes a share by 10 to 60% of itself, and typically moves a centre by 0.1 eV, or by 0.3 for an early metal's d and 0.7 for a metal's p."}, "notes": ["Our DFT code projects the states on free atoms' orbitals, made orthogonal by Löwdin's method, and our own script averages over energy, so counts and shares are approximate.", "A shell's centre is the mean energy of the middle 80% of its filled states, over all its element's atoms, and its marks are the means around their 10% and 90% points. Its count includes its share of the bonds, so a formally empty shell has one too.", "In our tests against measurement (in arXiv:1505.05245 and arXiv:2007.11150), r²SCAN put the d states of Zn and Cd 1.6 to 3.2 eV too high.", "Energies are from the Fermi level, and states are counted down to −12 eV, or −17 for Zn 3d. A shell may have gaps between its marks, so its centre is a mean and needn't be a level. Weight in a distant band can pull a mark far out, and the centre too.", "Densities of states are of both spins, and are converged to about 5%, except beside narrow peaks and in dips. Those at the Fermi level are averaged over about 0.1 eV, so beside a steep edge they take in its tail.", "The empty d shell of Ca is projected on for the shares, and not for the counts.", "The d shell of Ca is wide enough to take in part of the neighbours' states, so its weight at the Fermi level can be too high.", "These states are calculated without spin–orbit coupling, which would split Pt 5d."], "caution": "Some of these results are doubtful; see the notes after them.", "structure": {"cell": {"a": 7.941, "b": 15.333, "c": 5.695}, "sites": [["Ca", "4c", 0.1782, 0.25, 0.1255], ["Ca", "8d", 0.0405, 0.1074, 0.6139], ["Pt", "8d", 0.1169, 0.6062, 0.8835], ["Zn", "4c", 0.334, 0.25, 0.598], ["Zn", "8d", 0.1738, 0.0362, 0.107]], "relaxed_in": "r²SCAN", "starting_structure": "a calculated one from the Alexandria database"}, "values": {"filled_shells": {"Pt 5d": {"electrons_per_atom": 9.5, "centre_eV": -3.21, "lower_mark_eV": -4.6, "upper_mark_eV": -2.3}, "Zn 3d": {"electrons_per_atom": 10.0, "centre_eV": -7.31, "lower_mark_eV": -7.5, "upper_mark_eV": -7.1}}, "states_at_the_fermi_level_per_eV_per_atom": 0.39, "mean_states_per_eV_per_atom_in_ranges_from_the_fermi_level": {"−1.5 to 0 eV": 0.37, "−0.3 to 0 eV": 0.45, "0 to 0.3 eV": 0.38, "0 to 1.5 eV": 0.54}, "shares_at_the_fermi_level_percent": {"Ca 3d": 34, "Pt 5d": 9, "Zn 3d": 1, "the rest": 57}, "states_at_the_fermi_level_per_eV_per_atom_of_its_element": {"Ca 3d": 0.35, "Pt 5d": 0.13, "Zn 3d": 0.005}}, "ground_state": {"method": "r²SCAN", "program": "our DFT code", "energy_above_hull_meV_per_atom": 6, "magnetic_order": "none"}, "notes_on_the_results": {"notes": ["Within 1.5 eV of the Fermi level the density of states, per eV and atom and averaged over about 0.1 eV, is highest (0.71) at +1.35 eV. Within 1.5 eV of the Fermi level it is lowest (0.29) at −0.90 eV.", "The rest of the states lies in shells that aren't named, such as most elements' outer s, or in no orbital, as between the atoms. At the Fermi level it is so large that the named shells are a poor description. Most metals' empty p shells aren't projected on, so their neighbours' counts and shares take in part of that weight."]}, "run_times": {"this_property": ["Our DFT code, r²SCAN single point with density of states, 2 runs (32 atoms, 90 k-points, 540-point k-mesh for the density of states): 83 s to 4.3 min each on 16 vCPUs.", "Of these, the runs added for the analysis of the shells (methods run: r²SCAN) used 22 vCPU-minutes.", "Of these, the runs added for the analysis of the Fermi level (methods run: r²SCAN) used 69 vCPU-minutes.", "A calculation may also rest on runs that weren't added for it."]}}